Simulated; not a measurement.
{"formula": "LaYO3", "space_group": "Imma", "property": "band gap", "method": {"name": "HSE06, without phonons or spin–orbit coupling, but for the values that name the coupling", "program": "dft"}, "caution": "The crystal's structure or ground state is in some doubt; see the notes after the results.", "structure": {"cell": {"a": 6.009, "b": 8.673, "c": 5.939}, "sites": [["La", "4e", 0, 0.25, 0.47], ["Y", "4a", 0, 0, 0], ["O", "4e", 0, 0.25, 0.8606], ["O", "8g", 0.25, 0.0808, 0.25]], "relaxed_in": "r²SCAN", "starting_structure": "a calculated one from the Alexandria database"}, "values": {"band_gap_eV": 5.21, "gap_type": "direct", "valence_top_at": "Γ", "conduction_bottom_at": "Γ", "least_direct_gap_eV": 5.21, "band_gap_with_spin_orbit_eV": 5.21}, "ground_state": {"method": "r²SCAN", "program": "dft", "energy_above_hull_meV_per_atom": 53, "band_gap_eV": 4.34, "magnetic_order": "none"}, "notes_on_the_results": {"notes": ["Spin–orbit coupling doesn't change the gap in r²SCAN on this structure, and so is taken not to change HSE06's.", "The remaining notes are on the crystal's structure and ground state.", "Another structure of this formula, one from the Materials Project in space group Pnma, lies 37 meV per atom below the crystal."], "on_the_method": {"known_error": "In our tests on crystals other than halides to which it gave 4 to 6 eV, HSE06 missed 14 measured band gaps by 0.4 eV on average, nearly always too narrow, and 28 edges of absorption by as much, either way."}}, "run_times": {"this_property": ["HSE06 single point with band energies (10 atoms, 45 k-points, bands at 7 k-points): 12 s on 16 vCPUs (AMD EPYC).", "r²SCAN+SOC single point with band energies (10 atoms, 72 k-points, with a search for the band edges over many further k-points): 7 s on 16 vCPUs (AMD EPYC).", "Together these used 5.1 vCPU-minutes.", "Of these, the runs added for a study of the band edges with spin–orbit coupling (methods run: r²SCAN+SOC) used 1.9 vCPU-minutes.", "A calculation may also rest on runs that weren't added for it."]}}